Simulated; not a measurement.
{"formula": "Au3SbS3", "space_group": "R3c", "property": "Seebeck coefficient against doping and temperature", "of": {"carriers": "holes"}, "method": {"name": "Boltzmann equation at a constant relaxation time, on HSE06's bands with spin–orbit coupling, as our own script fitted them to its levels and r²SCAN's", "program": "The DFT code and BoltzTraP2 26.3.1", "known_error": "In our only tests with gaps over 1 eV in r²SCAN, on three oxides and TiCoSb, whose gaps reach 2.2 eV, it fell short of all 14 measured coefficients, typically by a third."}, "notes": ["BoltzTraP2 interpolated the bands from 167 k-points that symmetry leaves distinct, and misses further points near the edges by about 2 meV.", "Each mass is that of one parabolic band with as many holes and the same conductivity or Seebeck coefficient.", "The values without an axis are for grains of all orientations side by side.", "While one sign of carrier conducts, the coefficient depends on how the relaxation time changes with energy, and not on its length. The second set of values has scattering in proportion to the density of states, which in doped crystals missed measurements by more, nearly always falling short, and sometimes had the wrong sign.", "Doping only moves the Fermi level in the static crystal's bands, which is crude at 10²¹ per cm³. Phonon drag and polarons are left out, and whether the crystal can be so doped or so heated isn't calculated.", "The remaining notes are on the crystal's structure and ground state.", "The gap in r²SCAN is typically 20 to 30% too narrow, by our tests."], "caution": "Some of these results are doubtful; see the notes after them.", "values": {"net_doping_per_cm3": [1e+18, 1e+19, 1e+20, 1e+21], "seebeck_coefficient_microvolt_per_K": {"300 K": [450, 257, 104, 56], "600 K": [582, 386, 211, 108], "900 K": [679, 482, 293, 144]}, "seebeck_coefficient_with_scattering_by_density_of_states_microvolt_per_K": {"300 K": [389, 196, 37, -20], "600 K": [487, 291, 106, -22], "900 K": [565, 367, 175, 15]}, "seebeck_coefficient_by_axis_microvolt_per_K": {"a": {"300 K": [452, 258, 104, 59], "600 K": [585, 389, 214, 112], "900 K": [684, 486, 298, 149]}, "c": {"300 K": [446, 254, 103, 50], "600 K": [577, 381, 206, 98], "900 K": [671, 474, 285, 134]}}, "conductivity_over_relaxation_time_1e18_per_ohm_m_s": {"300 K": [0.034, 0.34, 2.8, 13], "600 K": [0.023, 0.22, 2.0, 11], "900 K": [0.014, 0.14, 1.3, 9.1]}, "conductivity_over_relaxation_time_by_axis_1e18_per_ohm_m_s": {"a": {"300 K": [0.033, 0.33, 2.7, 13], "600 K": [0.023, 0.22, 1.9, 11], "900 K": [0.014, 0.14, 1.3, 9.3]}, "c": {"300 K": [0.036, 0.35, 2.9, 12], "600 K": [0.023, 0.23, 2.0, 11], "900 K": [0.014, 0.14, 1.3, 8.5]}}, "undoped_seebeck_coefficient_microvolt_per_K": {"900 K": -605}, "undoped_seebeck_coefficient_with_scattering_by_density_of_states_microvolt_per_K": {"900 K": -341}, "undoped_seebeck_coefficient_by_axis_microvolt_per_K": {"a": {"900 K": -557}, "c": {"900 K": -687}}, "undoped_conductivity_over_relaxation_time_1e18_per_ohm_m_s": {"900 K": 5.6e-05}, "undoped_conductivity_over_relaxation_time_by_axis_1e18_per_ohm_m_s": {"a": {"900 K": 5.2e-05}, "c": {"900 K": 6.2e-05}}, "undoped_carriers_of_each_sign_per_cm3": {"900 K": 1000000000000000.0}, "fermi_level_below_the_valence_band_top_eV": {"300 K": [-0.07, -0.01, 0.09, 0.24], "600 K": [-0.22, -0.1, 0.03, 0.2], "900 K": [-0.41, -0.23, -0.05, 0.16]}, "conductivity_mass_in_electron_masses": {"300 K": [0.82, 0.84, 1.0, 2.2], "600 K": [1.2, 1.3, 1.4, 2.6], "900 K": [2.0, 2.0, 2.1, 3.1]}, "seebeck_mass_in_electron_masses": {"300 K": [0.71, 0.72, 0.81, 1.9], "600 K": [0.99, 1.0, 1.1, 2.0], "900 K": [1.4, 1.4, 1.5, 1.9]}, "highest_power_factor_over_relaxation_time_1e10_W_per_m_K2_s": {"300 K": 4.1, "600 K": 13, "900 K": 19}, "doping_at_that_power_factor_per_cm3": {"300 K": 7e+20, "600 K": 1e+21, "900 K": 9e+20}, "seebeck_coefficient_at_that_power_factor_microvolt_per_K": {"300 K": 63, "600 K": 108, "900 K": 148}, "with_a_coefficient_of_at_least_100_microvolt_per_K": {"highest_power_factor_over_relaxation_time_1e10_W_per_m_K2_s": {"300 K": 3.0}, "doping_at_that_power_factor_per_cm3": {"300 K": 6e+19}, "seebeck_coefficient_at_that_power_factor_microvolt_per_K": {"300 K": 133}}, "gap_of_these_bands_eV": 1.9}, "structure": {"cell": {"a": 10.952, "c": 9.267}, "sites": [["Au", "18b", 0.0628, 0.281, 0], ["Sb", "6a", 0, 0, 0.3147], ["S", "18b", 0.2102, 0.4445, 0.831]], "relaxed_in": "r²SCAN", "starting_structure": "a guess, made by putting other elements into another crystal's structure, and relaxing or resizing it with learned potentials"}, "ground_state": {"method": "r²SCAN", "program": "dft", "energy_above_hull_meV_per_atom": 3, "magnetic_order": "none"}, "notes_on_the_results": {"notes": ["The bands are r²SCAN's, corrected by a fit to HSE06's own levels at 36 k-points. Near the edges the fit misses a point that is left out of it by about 5 meV, on average.", "The bands have a gap of 1.90 eV, against a gap of 1.45 eV in r²SCAN with spin–orbit coupling.", "Within 0.3 eV of their top, the valence bands have maxima at Γ (one valley).", "The undoped values hang on the gap, and the coefficient above all on the assumption that electrons and holes have the same relaxation time. At 900 K they hold only for a perfect crystal, since a real one's defects can outnumber so few carriers. At 900 K the coefficient can be tens of μV/K off, since the sums count no state over 18 kT from the Fermi level. At 300 and 600 K the gap is too wide for the sums to give them.", "The highest power factor is sought among the dopings of 10¹⁷ to 10²¹ per cm³ that give the coefficient the carriers' own sign, and leave the Fermi level within 0.5 eV of the gap. At 600 K it is still rising at one of those limits. At 300 K its coefficient is under 100 μV/K in size, so the carriers' own conduction of heat would leave a poor thermoelectric.", "The remaining notes are on the crystal's structure and ground state.", "Learned potentials relaxed some other structures of this formula and put them higher, and DFT didn't calculate them, so one may still be lower."]}, "run_times": {"this_property": ["r²SCAN+SOC single point with band energies, 5 runs (14 atoms, 54 k-points): from 18 s (bands at 6 k-points) to 87 s (bands at 86 k-points) on 16 vCPUs (AMD EPYC), summing to 3.7 min.", "Gaussian-process model of a hybrid's correction to the bands, 3 runs: 2 s each on 4 vCPUs (Intel Xeon), summing to 6 s.", "HSE06+SOC single point with band energies, 5 runs (14 atoms, 3×3×3 k-mesh, bands at 6 k-points, light settings): 2.0 to 3.1 min each on 32 vCPUs (AMD EPYC), summing to 13 min.", "BoltzTraP2, band interpolation and Boltzmann transport (14 atoms, 24 bands, 167 irreducible k-points): 7 s on 4 vCPUs (Intel Xeon).", "BoltzTraP2, band interpolation and search for valleys (14 atoms, 24 bands, 167 irreducible k-points): 2 s on 4 vCPUs (Intel Xeon).", "Together these used 7.8 vCPU-hours."]}}